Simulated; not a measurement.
{"formula": "Mg5Rh2Pt", "space_group": "Pbam", "property": "Bader charges", "method": {"name": "r²SCAN, with Bader's analysis of the density", "program": "our DFT code", "known_error": "In our tests on over 100 crystals, our DFT code's and VASP's mean charges of an element differed by 0.01 e in the median, and by about 0.3 e at most, in perchlorates, where our DFT code's match a calculation with all the electrons."}, "notes": ["Sites are numbered by element in the order of the structure's list, and are given only where an element's atoms differ by 0.05 e or more.", "A Bader charge is not an oxidation state: in a salt it's usually smaller, and in an alloy it also counts how the atoms share the space.", "Our own script averages the atoms' charges, and gives any maximum of the density on a bond between two like atoms of a non-metal or metalloid to those atoms.", "Electrons between the atoms, as in an electride, count as an atom's unless the density has a maximum there.", "The values leave out spin–orbit coupling."], "values": {"mean_charges_e": {"Mg": 1.54, "Rh": -2.51, "Pt": -2.67}, "charges_of_unlike_sites_e": {"Mg1": 1.56, "Mg2": 1.51, "Mg3": 1.56}, "mean_basin_volumes_Å3": {"Mg": 5.9, "Rh": 33.5, "Pt": 33.3}}, "structure": {"cell": {"a": 5.51, "b": 10.777, "c": 4.365}, "sites": [["Mg", "2a", 0, 0, 0], ["Mg", "4g", 0.1141, 0.2648, 0], ["Mg", "4h", 0.174, 0.608, 0.5], ["Rh", "4h", 0.1656, 0.8632, 0.5], ["Pt", "2c", 0, 0.5, 0]], "relaxed_in": "r²SCAN", "starting_structure": "a calculated one from the Alexandria database"}, "ground_state": {"method": "r²SCAN", "program": "our DFT code", "energy_above_hull_meV_per_atom": 39, "magnetic_order": "none"}, "run_times": {"this_property": ["Our DFT code, r²SCAN single point with Bader charges (16 atoms, 378 k-points): 13 s on 16 vCPUs (AMD EPYC)."]}}